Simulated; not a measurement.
{"material": "amorphous Zn₀.₈Al₀.₂O₁.₁ on GaN", "family": "amorphous insulators on GaN and silicon carbide", "design": {"channel": "GaN", "host": "Zn", "guest": "Al", "share": 0.2, "nitrogen": 0}, "what": "one periodic stack of amorphous Zn₀.₈Al₀.₂O₁.₁ and GaN(0001), with two interfaces", "formula": "Al14Ga120Zn56H18N120O86", "method": "Quenched from the melt with the learned potential PET-MAD, and partly relaxed in r²SCAN with the channel's inner planes held. The barriers use this stack's line-up, HSE06 edges for the channel, and dielectric-dependent PBE0 edges for the vibrating glass. The channel is two mirrored halves, whose backs are capped with hydrogen and face each other across a gap.", "check_against_measurements": {"summary": "Barriers for holes were compared with 18 photoemission values from three groups, mostly of simple oxides on GaN. A change of insulator within one group's values was 0.63 eV off, against 1.03 eV for predicting no change, but among the metal oxides alone it was hardly better than predicting no change. Barriers for electrons failed the same check (1.6 eV off, no better than no change), and oxynitrides, the interface's own dipole and the other properties are unchecked.", "properties": {"barrier for holes": {"bar": "missed, with an error in a change of 0.63 eV, where 0.5 was allowed and predicting no change gives 1.03", "least_change_taken_as_resolved": "0.65 eV"}}, "failed": {"barrier for electrons": "an error in a change of 1.63 eV, against a bar of 0.50 and 1.60 for predicting no change"}}, "known_limit": "Against 12 measured cases on GaN and SiC, ten of this method's conduction edges were within about 0.8 eV, as often high as low. MgO's was about 3 eV too low, and that of an oxide of Al and Ti 1.5 eV too high. So a change in the barrier for electrons between insulators was no better than predicting none.", "caveats": ["By our own rule, a cell is partly crystallised if its cations' strongest Bragg peak is over half a perfect crystal's. Glassy ones have 0.15 to 0.4 of it, and some lie between.", "The hybrid's gaps of these glasses can miss those of real films by about 2 eV either way. Silica's is 9.9 eV against a measured 8.9 (Afanas'ev and Stesmans, 2000), and MgO's barriers on GaN are 2.3 eV for holes and 0.1 for electrons, against a measured 1.2 and 2.8 (Supardan and colleagues, 2019)."], "against_photoemission": "This very pair wasn't compared. In the check's ZnO on GaN, the barrier for holes is 0.71 eV below one group's measured value. This design may miss by another amount.", "quench_ps": 14.4, "partly_crystallised": false, "strongest_bragg_peak_of_the_cations": 0.267, "barriers_ev": {"electrons": -0.114, "holes": 0.881}, "r2scan_gap_at_one_k_point_ev": 1.661, "largest_force_left_ev_angstrom": 0.069, "structure_from_learned_potential": {"lattice_angstrom": [[9.567, 5.524, 0.0], [-9.567, 5.524, 0.0], [0.0, 0.0, 50.743]], "sites_fractional": [["Ga", 0.0001, 0.4975, 0.5531], ["Ga", 0.1649, 0.8316, 0.5531], ["Ga", 0.0028, 0.001, 0.5523], ["Ga", 0.1668, 0.3333, 0.5515], ["Ga", 0.3344, 0.6644, 0.5522], ["Ga", 0.333, 0.1657, 0.553], ["Ga", 0.501, 0.4991, 0.5512], ["Ga", 0.6667, 0.8364, 0.554], ["Ga", 0.5002, 0.0057, 0.5538], ["Ga", 0.6724, 0.3393, 0.5513], ["Ga", 0.8335, 0.6668, 0.5521], ["Ga", 0.8377, 0.1699, 0.5552], ["N", 0.1678, 0.6658, 0.5409], ["N", 0.3317, 0.9983, 0.5404], ["N", 0.1682, 0.1673, 0.5399], ["N", 0.3339, 0.5, 0.5392], ["N", 0.5001, 0.8362, 0.5416], ["N", 0.4997, 0.3319, 0.5398], ["N", 0.6671, 0.6704, 0.5404], ["N", 0.8334, 0.0008, 0.5413], ["N", 0.6703, 0.1676, 0.541], ["N", 0.8391, 0.5046, 0.5393], ["N", 0.0006, 0.8335, 0.54], ["N", 0.0001, 0.3326, 0.54], ["Ga", 0.1665, 0.6664, 0.502], ["Ga", 0.3331, 0.9997, 0.502], ["Ga", 0.1671, 0.1667, 0.5016], ["Ga", 0.3332, 0.5, 0.5012], ["Ga", 0.5003, 0.834, 0.5023], ["Ga", 0.4996, 0.3327, 0.5015], ["Ga", 0.667, 0.6677, 0.5018], ["Ga", 0.8332, 0.0004, 0.5024], ["Ga", 0.6676, 0.1664, 0.5023], ["Ga", 0.8345, 0.5008, 0.5014], ["Ga", 0.0003, 0.8333, 0.5017], ["Ga", 0.9994, 0.3329, 0.5018], ["N", 0.0, 0.5, 0.4891], ["N", 0.1667, 0.8333, 0.4891], ["N", 0.0, 0.0, 0.4891], ["N", 0.1667, 0.3333, 0.4891], ["N", 0.3333, 0.6667, 0.4891], ["N", 0.3333, 0.1667, 0.4891], ["N", 0.5, 0.5, 0.4891], ["N", 0.6667, 0.8333, 0.4891], ["N", 0.5, 0.0, 0.4891], ["N", 0.6667, 0.3333, 0.4891], ["N", 0.8333, 0.6667, 0.4891], ["N", 0.8333, 0.1667, 0.4891], ["Ga", 0.0, 0.5, 0.4506], ["Ga", 0.1667, 0.8333, 0.4506], ["Ga", 0.0, 0.0, 0.4506], ["Ga", 0.1667, 0.3333, 0.4506], ["Ga", 0.3333, 0.6667, 0.4506], ["Ga", 0.3333, 0.1667, 0.4506], ["Ga", 0.5, 0.5, 0.4506], ["Ga", 0.6667, 0.8333, 0.4506], ["Ga", 0.5, 0.0, 0.4506], ["Ga", 0.6667, 0.3333, 0.4506], ["Ga", 0.8333, 0.6667, 0.4506], ["Ga", 0.8333, 0.1667, 0.4506], ["N", 0.1667, 0.6667, 0.438], ["N", 0.3333, 1.0, 0.438], ["N", 0.1667, 0.1667, 0.438], ["N", 0.3333, 0.5, 0.438], ["N", 0.5, 0.8333, 0.438], ["N", 0.5, 0.3333, 0.438], ["N", 0.6667, 0.6667, 0.438], ["N", 0.8333, 1.0, 0.438], ["N", 0.6667, 0.1667, 0.438], ["N", 0.8333, 0.5, 0.438], ["N", 0.0, 0.8333, 0.438], ["N", 1.0, 0.3333, 0.438], ["Ga", 0.1667, 0.6667, 0.3994], ["Ga", 0.3333, 1.0, 0.3994], ["Ga", 0.1667, 0.1667, 0.3994], ["Ga", 0.3333, 0.5, 0.3994], ["Ga", 0.5, 0.8333, 0.3994], ["Ga", 0.5, 0.3333, 0.3994], ["Ga", 0.6667, 0.6667, 0.3994], ["Ga", 0.8333, 1.0, 0.3994], ["Ga", 0.6667, 0.1667, 0.3994], ["Ga", 0.8333, 0.5, 0.3994], ["Ga", 0.0, 0.8333, 0.3994], ["Ga", 1.0, 0.3333, 0.3994], ["N", 0.0, 0.5, 0.3868], ["N", 0.1667, 0.8333, 0.3868], ["N", 0.0, 0.0, 0.3868], ["N", 0.1667, 0.3333, 0.3868], ["N", 0.3333, 0.6667, 0.3868], ["N", 0.3333, 0.1667, 0.3868], ["N", 0.5, 0.5, 0.3868], ["N", 0.6667, 0.8333, 0.3868], ["N", 0.5, 0.0, 0.3868], ["N", 0.6667, 0.3333, 0.3868], ["N", 0.8333, 0.6667, 0.3868], ["N", 0.8333, 0.1667, 0.3868], ["Ga", 0.0, 0.5, 0.3482], ["Ga", 0.1667, 0.8333, 0.3482], ["Ga", 0.0, 0.0, 0.3482], ["Ga", 0.1667, 0.3333, 0.3482], ["Ga", 0.3333, 0.6667, 0.3482], ["Ga", 0.3333, 0.1667, 0.3482], ["Ga", 0.5, 0.5, 0.3482], ["Ga", 0.6667, 0.8333, 0.3482], ["Ga", 0.5, 0.0, 0.3482], ["Ga", 0.6667, 0.3333, 0.3482], ["Ga", 0.8333, 0.6667, 0.3482], ["Ga", 0.8333, 0.1667, 0.3482], ["N", 0.1667, 0.6667, 0.3356], ["N", 0.3333, 1.0, 0.3356], ["N", 0.1667, 0.1667, 0.3356], ["N", 0.3333, 0.5, 0.3356], ["N", 0.5, 0.8333, 0.3356], ["N", 0.5, 0.3333, 0.3356], ["N", 0.6667, 0.6667, 0.3356], ["N", 0.8333, 1.0, 0.3356], ["N", 0.6667, 0.1667, 0.3356], ["N", 0.8333, 0.5, 0.3356], ["N", 0.0, 0.8333, 0.3356], ["N", 1.0, 0.3333, 0.3356], ["H", 0.3333, 1.0, 0.3155], ["H", 0.1667, 0.1667, 0.3155], ["H", 0.3333, 0.5, 0.3155], ["H", 0.5, 0.8333, 0.3155], ["H", 0.6667, 0.6667, 0.3155], ["H", 0.6667, 0.1667, 0.3155], ["H", 0.8333, 0.5, 0.3155], ["H", 0.0, 0.8333, 0.3155], ["H", 1.0, 0.3333, 0.3155], ["Ga", 0.9966, 0.4941, 0.0005], ["Ga", 0.1659, 0.8349, 0.9993], ["Ga", 0.9965, 0.9951, 0.9967], ["Ga", 0.1651, 0.3301, 0.0007], ["Ga", 0.3258, 0.6633, 0.0003], ["Ga", 0.3343, 0.1682, 0.9989], ["Ga", 0.4993, 0.502, 0.0009], ["Ga", 0.6668, 0.8315, 0.0006], ["Ga", 0.5011, 0.0001, 0.0005], ["Ga", 0.6691, 0.3343, 0.0007], ["Ga", 0.8318, 0.6606, 0.0002], ["Ga", 0.8342, 0.1638, 0.0012], ["N", 0.1614, 0.6654, 0.0123], ["N", 0.3334, 0.0003, 0.0122], ["N", 0.1642, 0.1619, 0.0114], ["N", 0.3309, 0.4993, 0.0128], ["N", 0.4963, 0.8298, 0.0124], ["N", 0.5006, 0.3345, 0.0125], ["N", 0.6673, 0.6656, 0.013], ["N", 0.8335, 0.9975, 0.0126], ["N", 0.6672, 0.1658, 0.0128], ["N", 0.8342, 0.4973, 0.0136], ["N", 0.9982, 0.8311, 0.0118], ["N", 0.9995, 0.3308, 0.0136], ["Ga", 0.1659, 0.6668, 0.051], ["Ga", 0.3332, 0.0001, 0.0508], ["Ga", 0.1659, 0.1651, 0.0504], ["Ga", 0.333, 0.5, 0.0513], ["Ga", 0.4997, 0.8329, 0.051], ["Ga", 0.4999, 0.3332, 0.051], ["Ga", 0.6671, 0.6666, 0.0513], ["Ga", 0.8342, 0.9996, 0.0509], ["Ga", 0.6669, 0.1667, 0.0513], ["Ga", 0.8337, 0.4999, 0.0515], ["Ga", 0.9999, 0.8336, 0.0504], ["Ga", 0.0001, 0.3333, 0.0516], ["N", 0.0, 0.5, 0.0638], ["N", 0.1667, 0.8333, 0.0638], ["N", 0.0, 0.0, 0.0638], ["N", 0.1667, 0.3333, 0.0638], ["N", 0.3333, 0.6667, 0.0638], ["N", 0.3333, 0.1667, 0.0638], ["N", 0.5, 0.5, 0.0638], ["N", 0.6667, 0.8333, 0.0638], ["N", 0.5, 0.0, 0.0638], ["N", 0.6667, 0.3333, 0.0638], ["N", 0.8333, 0.6667, 0.0638], ["N", 0.8333, 0.1667, 0.0638], ["Ga", 0.0, 0.5, 0.1024], ["Ga", 0.1667, 0.8333, 0.1024], ["Ga", 0.0, 0.0, 0.1024], ["Ga", 0.1667, 0.3333, 0.1024], ["Ga", 0.3333, 0.6667, 0.1024], ["Ga", 0.3333, 0.1667, 0.1024], ["Ga", 0.5, 0.5, 0.1024], ["Ga", 0.6667, 0.8333, 0.1024], ["Ga", 0.5, 0.0, 0.1024], ["Ga", 0.6667, 0.3333, 0.1024], ["Ga", 0.8333, 0.6667, 0.1024], ["Ga", 0.8333, 0.1667, 0.1024], ["N", 0.1667, 0.6667, 0.115], ["N", 0.3333, 1.0, 0.115], ["N", 0.1667, 0.1667, 0.115], ["N", 0.3333, 0.5, 0.115], ["N", 0.5, 0.8333, 0.115], ["N", 0.5, 0.3333, 0.115], ["N", 0.6667, 0.6667, 0.115], ["N", 0.8333, 1.0, 0.115], ["N", 0.6667, 0.1667, 0.115], ["N", 0.8333, 0.5, 0.115], ["N", 0.0, 0.8333, 0.115], ["N", 1.0, 0.3333, 0.115], ["Ga", 0.1667, 0.6667, 0.1535], ["Ga", 0.3333, 1.0, 0.1535], ["Ga", 0.1667, 0.1667, 0.1535], ["Ga", 0.3333, 0.5, 0.1535], ["Ga", 0.5, 0.8333, 0.1535], ["Ga", 0.5, 0.3333, 0.1535], ["Ga", 0.6667, 0.6667, 0.1535], ["Ga", 0.8333, 1.0, 0.1535], ["Ga", 0.6667, 0.1667, 0.1535], ["Ga", 0.8333, 0.5, 0.1535], ["Ga", 0.0, 0.8333, 0.1535], ["Ga", 1.0, 0.3333, 0.1535], ["N", 0.0, 0.5, 0.1662], ["N", 0.1667, 0.8333, 0.1662], ["N", 0.0, 0.0, 0.1662], ["N", 0.1667, 0.3333, 0.1662], ["N", 0.3333, 0.6667, 0.1662], ["N", 0.3333, 0.1667, 0.1662], ["N", 0.5, 0.5, 0.1662], ["N", 0.6667, 0.8333, 0.1662], ["N", 0.5, 0.0, 0.1662], ["N", 0.6667, 0.3333, 0.1662], ["N", 0.8333, 0.6667, 0.1662], ["N", 0.8333, 0.1667, 0.1662], ["Ga", 0.0, 0.5, 0.2047], ["Ga", 0.1667, 0.8333, 0.2047], ["Ga", 0.0, 0.0, 0.2047], ["Ga", 0.1667, 0.3333, 0.2047], ["Ga", 0.3333, 0.6667, 0.2047], ["Ga", 0.3333, 0.1667, 0.2047], ["Ga", 0.5, 0.5, 0.2047], ["Ga", 0.6667, 0.8333, 0.2047], ["Ga", 0.5, 0.0, 0.2047], ["Ga", 0.6667, 0.3333, 0.2047], ["Ga", 0.8333, 0.6667, 0.2047], ["Ga", 0.8333, 0.1667, 0.2047], ["N", 0.1667, 0.6667, 0.2173], ["N", 0.3333, 1.0, 0.2173], ["N", 0.1667, 0.1667, 0.2173], ["N", 0.3333, 0.5, 0.2173], ["N", 0.5, 0.8333, 0.2173], ["N", 0.5, 0.3333, 0.2173], ["N", 0.6667, 0.6667, 0.2173], ["N", 0.8333, 1.0, 0.2173], ["N", 0.6667, 0.1667, 0.2173], ["N", 0.8333, 0.5, 0.2173], ["N", 0.0, 0.8333, 0.2173], ["N", 1.0, 0.3333, 0.2173], ["H", 0.3333, 1.0, 0.2374], ["H", 0.1667, 0.1667, 0.2374], ["H", 0.3333, 0.5, 0.2374], ["H", 0.5, 0.8333, 0.2374], ["H", 0.6667, 0.6667, 0.2374], ["H", 0.6667, 0.1667, 0.2374], ["H", 0.8333, 0.5, 0.2374], ["H", 0.0, 0.8333, 0.2374], ["H", 1.0, 0.3333, 0.2374], ["Zn", 0.5566, 0.9671, 0.683], ["Zn", 0.0923, 0.6796, 0.7107], ["O", 0.3563, 0.1779, 0.9627], ["O", 0.8024, 0.1728, 0.7706], ["Zn", 0.3176, 0.7345, 0.6595], ["O", 0.8504, 0.1733, 0.9645], ["Zn", 0.3226, 0.4989, 0.949], ["O", 0.8923, 0.8773, 0.6344], ["O", 0.176, 0.4198, 0.8427], ["Al", 0.4225, 0.649, 0.893], ["O", 0.324, 0.8196, 0.6272], ["O", 0.1557, 0.3439, 0.9645], ["O", 0.1202, 0.4812, 0.6328], ["O", 0.4914, 0.5072, 0.9641], ["O", 0.6806, 0.3595, 0.5865], ["Zn", 0.1205, 0.8071, 0.8065], ["Zn", 0.5002, 0.4475, 0.8985], ["Zn", 0.2178, 0.4271, 0.8039], ["O", 0.8398, 0.2376, 0.8678], ["O", 0.4665, 0.5846, 0.7073], ["Zn", 0.167, 0.648, 0.6074], ["Zn", 0.816, 0.9717, 0.9412], ["Zn", 0.0401, 0.2178, 0.7128], ["Zn", 0.7546, 0.7304, 0.8877], ["O", 0.8163, 0.629, 0.9643], ["O", 0.6564, 0.8234, 0.9643], ["O", 0.0648, 0.1538, 0.8678], ["Zn", 0.9471, 0.883, 0.7016], ["Zn", 0.9647, 0.8035, 0.943], ["Zn", 0.2723, 0.2831, 0.7601], ["Zn", 0.5811, 0.3716, 0.7488], ["O", 0.661, 0.844, 0.5925], ["Zn", 0.0419, 0.0493, 0.654], ["Al", 0.9992, 0.3228, 0.9509], ["Zn", 0.1753, 0.1718, 0.6067], ["O", 0.6428, 0.6008, 0.6402], ["Zn", 0.4878, 0.8185, 0.952], ["Al", 0.3827, 0.3968, 0.7027], ["O", 0.1737, 0.8436, 0.9623], ["O", 0.4415, 0.3503, 0.6753], ["O", 0.1451, 0.81, 0.5899], ["O", 0.3259, 0.6837, 0.8709], ["O", 0.6337, 0.6855, 0.8097], ["Zn", 0.6598, 0.6666, 0.6028], ["O", 0.363, 0.974, 0.7451], ["O", 0.6655, 0.2761, 0.7282], ["Al", 0.8311, 0.3699, 0.7126], ["O", 0.7334, 0.0665, 0.9162], ["O", 0.2767, 0.1722, 0.8267], ["O", 0.8061, 0.8067, 0.9217], ["Zn", 0.4267, 0.8311, 0.7454], ["O", 0.8426, 0.3376, 0.6322], ["O", 0.7866, 0.3351, 0.82], ["O", 0.7875, 0.7433, 0.6832], ["O", 0.0421, 0.2053, 0.6324], ["Zn", 0.6699, 0.6601, 0.9463], ["Zn", 0.4946, 0.1075, 0.72], ["O", 0.491, 0.0152, 0.5905], ["O", 0.2432, 0.6702, 0.7338], ["Zn", 0.6912, 0.289, 0.658], ["O", 0.4322, 0.0552, 0.9146], ["Zn", 0.9816, 0.5129, 0.6567], ["Zn", 0.2619, 0.5602, 0.7073], ["O", 0.4912, 0.1359, 0.8549], ["O", 0.5601, 0.6235, 0.8808], ["O", 0.0314, 0.0675, 0.6912], ["Zn", 0.7393, 0.1152, 0.7357], ["Zn", 0.3404, 0.008, 0.9483], ["O", 0.8233, 0.6654, 0.5886], ["O", 0.3392, 0.2756, 0.8863], ["Al", 0.4777, 0.6376, 0.794], ["O", 0.306, 0.6605, 0.963], ["Zn", 0.602, 0.7127, 0.6814], ["Zn", 0.4865, 0.8475, 0.6056], ["O", 0.024, 0.1999, 0.807], ["O", 0.0274, 0.8033, 0.723], ["O", 0.694, 0.5727, 0.7457], ["Zn", 0.9828, 0.2381, 0.8448], ["Zn", 0.0357, 0.9756, 0.8577], ["Al", 0.2522, 0.6122, 0.8417], ["O", 0.9461, 0.5167, 0.7322], ["Zn", 0.256, 0.2875, 0.8514], ["Zn", 0.1001, 0.5775, 0.7606], ["O", 0.0537, 0.7239, 0.7726], ["O", 0.0847, 0.2549, 0.7505], ["Zn", 0.9877, 0.8207, 0.6061], ["Zn", 0.8861, 0.647, 0.7486], ["Zn", 0.9676, 0.4782, 0.8184], ["Zn", 0.3791, 0.0802, 0.7799], ["O", 0.9999, 0.4824, 0.5897], ["O", 0.3298, 0.1526, 0.5896], ["Al", 0.335, 0.4897, 0.6011], ["Zn", 0.5371, 0.9697, 0.906], ["O", 0.9243, 0.6424, 0.6376], ["Zn", 0.2861, 0.9674, 0.612], ["Al", 0.3328, 0.0548, 0.8369], ["Zn", 0.1609, 0.9123, 0.7504], ["Al", 0.9764, 0.3241, 0.6138], ["O", 0.4862, 0.7871, 0.9152], ["Zn", 0.6829, 0.2308, 0.8498], ["O", 0.8033, 0.3373, 0.9215], ["O", 0.3438, 0.6425, 0.8124], ["O", 0.2094, 0.955, 0.8633], ["Zn", 0.3847, 0.1544, 0.661], ["Zn", 0.1745, 0.291, 0.9007], ["Zn", 0.8097, 0.7733, 0.8198], ["O", 0.5421, 0.2952, 0.6356], ["Zn", 0.8341, 0.4888, 0.6082], ["O", 0.5126, 0.0026, 0.9635], ["Zn", 0.5681, 0.637, 0.7425], ["O", 0.0157, 0.2861, 0.9171], ["Zn", 0.702, 0.2483, 0.7874], ["O", 0.3993, 0.3193, 0.7309], ["O", 0.0031, 0.8933, 0.8176], ["O", 0.1854, 0.344, 0.588], ["Zn", 0.6818, 0.1734, 0.9473], ["O", 0.8715, 0.1752, 0.5913], ["O", 0.8241, 0.4311, 0.6814], ["O", 0.3553, 0.4391, 0.633], ["O", 0.3123, 0.9504, 0.8096], ["O", 0.5434, 0.2537, 0.7792], ["O", 0.3702, 0.4536, 0.7826], ["O", 0.4923, 0.5136, 0.5873], ["O", 0.9726, 0.6417, 0.9253], ["O", 0.0505, 0.4366, 0.787], ["Zn", 0.5125, 0.345, 0.9502], ["Al", 0.8107, 0.4875, 0.9387], ["Zn", 0.0657, 0.7522, 0.8628], ["O", 0.5193, 0.1168, 0.6789], ["O", 0.5797, 0.9615, 0.7203], ["O", 0.0148, 0.0013, 0.5887], ["Zn", 0.5254, 0.2071, 0.6018], ["O", 0.6449, 0.4776, 0.9239], ["Al", 0.82, 0.7091, 0.6508], ["O", 0.2204, 0.06, 0.6392], ["O", 0.8775, 0.2383, 0.7104], ["O", 0.2015, 0.0808, 0.77], ["Al", 0.9815, 0.2545, 0.7769], ["Zn", 0.8554, 0.0029, 0.6067], ["O", 0.9907, 0.4725, 0.9634], ["Al", 0.8501, 0.2347, 0.9023], ["O", 0.329, 0.4862, 0.9113], ["O", 0.2133, 0.376, 0.6932], ["Zn", 0.3679, 0.116, 0.8867], ["Zn", 0.1122, 0.0844, 0.8027], ["O", 0.5157, 0.8044, 0.6646], ["O", 0.1614, 0.6263, 0.6808], ["Zn", 0.1795, 0.3704, 0.6545], ["Al", 0.5014, 0.4277, 0.6442], ["O", 0.507, 0.7339, 0.7637], ["O", 0.9733, 0.9692, 0.9611], ["O", 0.103, 0.6461, 0.8357], ["O", 0.6813, 0.3403, 0.9642], ["O", 0.901, 0.7735, 0.8632], ["Zn", 0.1259, 0.6593, 0.9472], ["O", 0.3374, 0.6472, 0.5898]]}, "structure_after_r2scan": {"lattice_angstrom": [[9.567, 5.524, 0.0], [-9.567, 5.524, 0.0], [0.0, 0.0, 50.743]], "sites_fractional": [["Ga", 0.9994, 0.4971, 0.5532], ["Ga", 0.1642, 0.8313, 0.5532], ["Ga", 0.0025, 0.0006, 0.5523], ["Ga", 0.1663, 0.3328, 0.5516], ["Ga", 0.3336, 0.6639, 0.5522], ["Ga", 0.3325, 0.1651, 0.553], ["Ga", 0.4999, 0.4985, 0.5513], ["Ga", 0.6658, 0.8361, 0.554], ["Ga", 0.4998, 0.0056, 0.5537], ["Ga", 0.6722, 0.339, 0.5515], ["Ga", 0.8326, 0.6665, 0.5521], ["Ga", 0.8375, 0.1697, 0.5553], ["N", 0.1673, 0.6656, 0.5409], ["N", 0.3311, 0.9978, 0.5403], ["N", 0.1678, 0.1671, 0.5399], ["N", 0.3332, 0.4997, 0.5392], ["N", 0.4993, 0.8357, 0.5415], ["N", 0.4995, 0.3317, 0.5398], ["N", 0.6661, 0.6699, 0.5404], ["N", 0.833, 0.0005, 0.5414], ["N", 0.6702, 0.1676, 0.541], ["N", 0.8386, 0.5044, 0.5394], ["N", 0.0, 0.8332, 0.54], ["N", 0.9998, 0.3323, 0.5401], ["Ga", 0.1664, 0.6664, 0.5021], ["Ga", 0.3331, 0.9996, 0.502], ["Ga", 0.1672, 0.1668, 0.5016], ["Ga", 0.3331, 0.4999, 0.5012], ["Ga", 0.5003, 0.8341, 0.5023], ["Ga", 0.4995, 0.3327, 0.5016], ["Ga", 0.667, 0.6677, 0.5018], ["Ga", 0.8332, 0.0005, 0.5024], ["Ga", 0.6676, 0.1664, 0.5023], ["Ga", 0.8345, 0.5009, 0.5014], ["Ga", 0.0002, 0.8333, 0.5017], ["Ga", 0.9994, 0.3329, 0.5019], ["N", 0.0, 0.5, 0.4891], ["N", 0.1667, 0.8333, 0.4891], ["N", 0.0, 0.0, 0.4891], ["N", 0.1667, 0.3333, 0.4891], ["N", 0.3333, 0.6667, 0.4891], ["N", 0.3333, 0.1667, 0.4891], ["N", 0.5, 0.5, 0.4891], ["N", 0.6667, 0.8333, 0.4891], ["N", 0.5, 0.0, 0.4891], ["N", 0.6667, 0.3333, 0.4891], ["N", 0.8333, 0.6667, 0.4891], ["N", 0.8333, 0.1667, 0.4891], ["Ga", 0.0, 0.5, 0.4506], ["Ga", 0.1667, 0.8333, 0.4506], ["Ga", 0.0, 0.0, 0.4506], ["Ga", 0.1667, 0.3333, 0.4506], ["Ga", 0.3333, 0.6667, 0.4506], ["Ga", 0.3333, 0.1667, 0.4506], ["Ga", 0.5, 0.5, 0.4506], ["Ga", 0.6667, 0.8333, 0.4506], ["Ga", 0.5, 0.0, 0.4506], ["Ga", 0.6667, 0.3333, 0.4506], ["Ga", 0.8333, 0.6667, 0.4506], ["Ga", 0.8333, 0.1667, 0.4506], ["N", 0.1667, 0.6667, 0.438], ["N", 0.3333, 1.0, 0.438], ["N", 0.1667, 0.1667, 0.438], ["N", 0.3333, 0.5, 0.438], ["N", 0.5, 0.8333, 0.438], ["N", 0.5, 0.3333, 0.438], ["N", 0.6667, 0.6667, 0.438], ["N", 0.8333, 1.0, 0.438], ["N", 0.6667, 0.1667, 0.438], ["N", 0.8333, 0.5, 0.438], ["N", 0.0, 0.8333, 0.438], ["N", 1.0, 0.3333, 0.438], ["Ga", 0.1667, 0.6667, 0.3994], ["Ga", 0.3333, 1.0, 0.3994], ["Ga", 0.1667, 0.1667, 0.3994], ["Ga", 0.3333, 0.5, 0.3994], ["Ga", 0.5, 0.8333, 0.3994], ["Ga", 0.5, 0.3333, 0.3994], ["Ga", 0.6667, 0.6667, 0.3994], ["Ga", 0.8333, 1.0, 0.3994], ["Ga", 0.6667, 0.1667, 0.3994], ["Ga", 0.8333, 0.5, 0.3994], ["Ga", 0.0, 0.8333, 0.3994], ["Ga", 1.0, 0.3333, 0.3994], ["N", 0.0, 0.5, 0.3868], ["N", 0.1667, 0.8333, 0.3868], ["N", 0.0, 0.0, 0.3868], ["N", 0.1667, 0.3333, 0.3868], ["N", 0.3333, 0.6667, 0.3868], ["N", 0.3333, 0.1667, 0.3868], ["N", 0.5, 0.5, 0.3868], ["N", 0.6667, 0.8333, 0.3868], ["N", 0.5, 0.0, 0.3868], ["N", 0.6667, 0.3333, 0.3868], ["N", 0.8333, 0.6667, 0.3868], ["N", 0.8333, 0.1667, 0.3868], ["Ga", 0.0, 0.5, 0.3482], ["Ga", 0.1667, 0.8333, 0.3482], ["Ga", 0.0, 0.0, 0.3482], ["Ga", 0.1667, 0.3333, 0.3482], ["Ga", 0.3333, 0.6667, 0.3482], ["Ga", 0.3333, 0.1667, 0.3482], ["Ga", 0.5, 0.5, 0.3482], ["Ga", 0.6667, 0.8333, 0.3482], ["Ga", 0.5, 0.0, 0.3482], ["Ga", 0.6667, 0.3333, 0.3482], ["Ga", 0.8333, 0.6667, 0.3482], ["Ga", 0.8333, 0.1667, 0.3482], ["N", 0.1667, 0.6667, 0.3356], ["N", 0.3333, 1.0, 0.3356], ["N", 0.1667, 0.1667, 0.3356], ["N", 0.3333, 0.5, 0.3356], ["N", 0.5, 0.8333, 0.3356], ["N", 0.5, 0.3333, 0.3356], ["N", 0.6667, 0.6667, 0.3356], ["N", 0.8333, 1.0, 0.3356], ["N", 0.6667, 0.1667, 0.3356], ["N", 0.8333, 0.5, 0.3356], ["N", 0.0, 0.8333, 0.3356], ["N", 1.0, 0.3333, 0.3356], ["H", 0.3333, 1.0, 0.3155], ["H", 0.1667, 0.1667, 0.3155], ["H", 0.3333, 0.5, 0.3155], ["H", 0.5, 0.8333, 0.3155], ["H", 0.6667, 0.6667, 0.3155], ["H", 0.6667, 0.1667, 0.3155], ["H", 0.8333, 0.5, 0.3155], ["H", 0.0, 0.8333, 0.3155], ["H", 1.0, 0.3333, 0.3155], ["Ga", 0.9976, 0.4953, 0.0006], ["Ga", 0.1669, 0.8365, 0.9994], ["Ga", 0.9971, 0.996, 0.9969], ["Ga", 0.166, 0.3315, 0.0007], ["Ga", 0.3267, 0.6648, 0.0004], ["Ga", 0.3354, 0.1697, 0.999], ["Ga", 0.5001, 0.5034, 0.0009], ["Ga", 0.6677, 0.8328, 0.0007], ["Ga", 0.5025, 0.0017, 0.0006], ["Ga", 0.6703, 0.3359, 0.0007], ["Ga", 0.8325, 0.6616, 0.0002], ["Ga", 0.8353, 0.1653, 0.0012], ["N", 0.1623, 0.6668, 0.0124], ["N", 0.3348, 0.0019, 0.0122], ["N", 0.1652, 0.1633, 0.0115], ["N", 0.3317, 0.5007, 0.0128], ["N", 0.4974, 0.8312, 0.0125], ["N", 0.5018, 0.336, 0.0125], ["N", 0.6682, 0.6668, 0.013], ["N", 0.8342, 0.9989, 0.0127], ["N", 0.6686, 0.1676, 0.0128], ["N", 0.8353, 0.4987, 0.0136], ["N", 0.9988, 0.8319, 0.0119], ["N", 0.0006, 0.3321, 0.0137], ["Ga", 0.1658, 0.6669, 0.051], ["Ga", 0.3333, 0.0003, 0.0508], ["Ga", 0.1659, 0.1653, 0.0503], ["Ga", 0.333, 0.5, 0.0512], ["Ga", 0.4997, 0.833, 0.051], ["Ga", 0.5, 0.3333, 0.051], ["Ga", 0.6672, 0.6667, 0.0512], ["Ga", 0.8343, 0.9997, 0.0509], ["Ga", 0.667, 0.1668, 0.0512], ["Ga", 0.8338, 0.5, 0.0515], ["Ga", 0.9998, 0.8336, 0.0504], ["Ga", 0.0001, 0.3333, 0.0516], ["N", 0.0, 0.5, 0.0638], ["N", 0.1667, 0.8333, 0.0638], ["N", 0.0, 0.0, 0.0638], ["N", 0.1667, 0.3333, 0.0638], ["N", 0.3333, 0.6667, 0.0638], ["N", 0.3333, 0.1667, 0.0638], ["N", 0.5, 0.5, 0.0638], ["N", 0.6667, 0.8333, 0.0638], ["N", 0.5, 0.0, 0.0638], ["N", 0.6667, 0.3333, 0.0638], ["N", 0.8333, 0.6667, 0.0638], ["N", 0.8333, 0.1667, 0.0638], ["Ga", 0.0, 0.5, 0.1024], ["Ga", 0.1667, 0.8333, 0.1024], ["Ga", 0.0, 0.0, 0.1024], ["Ga", 0.1667, 0.3333, 0.1024], ["Ga", 0.3333, 0.6667, 0.1024], ["Ga", 0.3333, 0.1667, 0.1024], ["Ga", 0.5, 0.5, 0.1024], ["Ga", 0.6667, 0.8333, 0.1024], ["Ga", 0.5, 0.0, 0.1024], ["Ga", 0.6667, 0.3333, 0.1024], ["Ga", 0.8333, 0.6667, 0.1024], ["Ga", 0.8333, 0.1667, 0.1024], ["N", 0.1667, 0.6667, 0.115], ["N", 0.3333, 1.0, 0.115], ["N", 0.1667, 0.1667, 0.115], ["N", 0.3333, 0.5, 0.115], ["N", 0.5, 0.8333, 0.115], ["N", 0.5, 0.3333, 0.115], ["N", 0.6667, 0.6667, 0.115], ["N", 0.8333, 1.0, 0.115], ["N", 0.6667, 0.1667, 0.115], ["N", 0.8333, 0.5, 0.115], ["N", 0.0, 0.8333, 0.115], ["N", 1.0, 0.3333, 0.115], ["Ga", 0.1667, 0.6667, 0.1535], ["Ga", 0.3333, 1.0, 0.1535], ["Ga", 0.1667, 0.1667, 0.1535], ["Ga", 0.3333, 0.5, 0.1535], ["Ga", 0.5, 0.8333, 0.1535], ["Ga", 0.5, 0.3333, 0.1535], ["Ga", 0.6667, 0.6667, 0.1535], ["Ga", 0.8333, 1.0, 0.1535], ["Ga", 0.6667, 0.1667, 0.1535], ["Ga", 0.8333, 0.5, 0.1535], ["Ga", 0.0, 0.8333, 0.1535], ["Ga", 1.0, 0.3333, 0.1535], ["N", 0.0, 0.5, 0.1662], ["N", 0.1667, 0.8333, 0.1662], ["N", 0.0, 0.0, 0.1662], ["N", 0.1667, 0.3333, 0.1662], ["N", 0.3333, 0.6667, 0.1662], ["N", 0.3333, 0.1667, 0.1662], ["N", 0.5, 0.5, 0.1662], ["N", 0.6667, 0.8333, 0.1662], ["N", 0.5, 0.0, 0.1662], ["N", 0.6667, 0.3333, 0.1662], ["N", 0.8333, 0.6667, 0.1662], ["N", 0.8333, 0.1667, 0.1662], ["Ga", 0.0, 0.5, 0.2047], ["Ga", 0.1667, 0.8333, 0.2047], ["Ga", 0.0, 0.0, 0.2047], ["Ga", 0.1667, 0.3333, 0.2047], ["Ga", 0.3333, 0.6667, 0.2047], ["Ga", 0.3333, 0.1667, 0.2047], ["Ga", 0.5, 0.5, 0.2047], ["Ga", 0.6667, 0.8333, 0.2047], ["Ga", 0.5, 0.0, 0.2047], ["Ga", 0.6667, 0.3333, 0.2047], ["Ga", 0.8333, 0.6667, 0.2047], ["Ga", 0.8333, 0.1667, 0.2047], ["N", 0.1667, 0.6667, 0.2173], ["N", 0.3333, 1.0, 0.2173], ["N", 0.1667, 0.1667, 0.2173], ["N", 0.3333, 0.5, 0.2173], ["N", 0.5, 0.8333, 0.2173], ["N", 0.5, 0.3333, 0.2173], ["N", 0.6667, 0.6667, 0.2173], ["N", 0.8333, 1.0, 0.2173], ["N", 0.6667, 0.1667, 0.2173], ["N", 0.8333, 0.5, 0.2173], ["N", 0.0, 0.8333, 0.2173], ["N", 1.0, 0.3333, 0.2173], ["H", 0.3333, 1.0, 0.2374], ["H", 0.1667, 0.1667, 0.2374], ["H", 0.3333, 0.5, 0.2374], ["H", 0.5, 0.8333, 0.2374], ["H", 0.6667, 0.6667, 0.2374], ["H", 0.6667, 0.1667, 0.2374], ["H", 0.8333, 0.5, 0.2374], ["H", 0.0, 0.8333, 0.2374], ["H", 1.0, 0.3333, 0.2374], ["Zn", 0.5548, 0.9659, 0.6829], ["Zn", 0.0932, 0.6828, 0.711], ["O", 0.3588, 0.1796, 0.9629], ["O", 0.8028, 0.1753, 0.7706], ["Zn", 0.3164, 0.7344, 0.6594], ["O", 0.8519, 0.1757, 0.9646], ["Zn", 0.3236, 0.5013, 0.9489], ["O", 0.8898, 0.8768, 0.6343], ["O", 0.1783, 0.4237, 0.8427], ["Al", 0.4234, 0.6526, 0.8929], ["O", 0.3227, 0.8201, 0.6272], ["O", 0.1567, 0.3461, 0.9646], ["O", 0.1194, 0.4821, 0.6328], ["O", 0.492, 0.5085, 0.9642], ["O", 0.6808, 0.3589, 0.5866], ["Zn", 0.1227, 0.8108, 0.8064], ["Zn", 0.5005, 0.4505, 0.8985], ["Zn", 0.2191, 0.4307, 0.8038], ["O", 0.8412, 0.2405, 0.8676], ["O", 0.4663, 0.5868, 0.7073], ["Zn", 0.1656, 0.6485, 0.6074], ["Zn", 0.817, 0.9731, 0.941], ["Zn", 0.04, 0.2211, 0.7128], ["Zn", 0.7559, 0.7322, 0.8878], ["O", 0.8163, 0.6299, 0.9644], ["O", 0.6575, 0.825, 0.9644], ["O", 0.0654, 0.1568, 0.8678], ["Zn", 0.9471, 0.8853, 0.7016], ["Zn", 0.9656, 0.8043, 0.943], ["Zn", 0.2731, 0.2871, 0.7602], ["Zn", 0.5817, 0.3749, 0.7487], ["O", 0.6593, 0.8433, 0.5925], ["Zn", 0.0391, 0.0493, 0.654], ["Al", 0.0005, 0.3248, 0.9508], ["Zn", 0.1749, 0.1718, 0.6069], ["O", 0.6418, 0.6, 0.6402], ["Zn", 0.4892, 0.8209, 0.952], ["Al", 0.3828, 0.3991, 0.7027], ["O", 0.1747, 0.8449, 0.9625], ["O", 0.44, 0.3508, 0.6752], ["O", 0.1437, 0.8104, 0.5899], ["O", 0.3267, 0.6874, 0.8709], ["O", 0.636, 0.6886, 0.8096], ["Zn", 0.6578, 0.6652, 0.6028], ["O", 0.3637, 0.9768, 0.7453], ["O", 0.6658, 0.2782, 0.7283], ["Al", 0.831, 0.3729, 0.7127], ["O", 0.7355, 0.0691, 0.9162], ["O", 0.2778, 0.1751, 0.8267], ["O", 0.8074, 0.808, 0.9219], ["Zn", 0.4281, 0.8343, 0.7454], ["O", 0.8407, 0.3373, 0.6324], ["O", 0.7882, 0.3383, 0.82], ["O", 0.7874, 0.7447, 0.6832], ["O", 0.0418, 0.2065, 0.6325], ["Zn", 0.6698, 0.6614, 0.9462], ["Zn", 0.4952, 0.1093, 0.7201], ["O", 0.4895, 0.0147, 0.5905], ["O", 0.2441, 0.6732, 0.7338], ["Zn", 0.6901, 0.2902, 0.6585], ["O", 0.4334, 0.0573, 0.9147], ["Zn", 0.9809, 0.5134, 0.6569], ["Zn", 0.2626, 0.5635, 0.7074], ["O", 0.4922, 0.1392, 0.855], ["O", 0.5613, 0.627, 0.881], ["O", 0.0295, 0.0697, 0.6911], ["Zn", 0.74, 0.1181, 0.7356], ["Zn", 0.3421, 0.0092, 0.9484], ["O", 0.8219, 0.6652, 0.5885], ["O", 0.3401, 0.2789, 0.8863], ["Al", 0.4795, 0.6417, 0.794], ["O", 0.3072, 0.6629, 0.9632], ["Zn", 0.6016, 0.7134, 0.6813], ["Zn", 0.4847, 0.847, 0.6056], ["O", 0.0253, 0.2036, 0.8069], ["O", 0.0286, 0.8072, 0.723], ["O", 0.6945, 0.5762, 0.746], ["Zn", 0.9846, 0.242, 0.8447], ["Zn", 0.0374, 0.9793, 0.8575], ["Al", 0.2534, 0.6159, 0.8417], ["O", 0.9465, 0.5194, 0.7322], ["Zn", 0.2572, 0.2907, 0.8514], ["Zn", 0.1003, 0.5799, 0.7606], ["O", 0.054, 0.7266, 0.7727], ["O", 0.0851, 0.2577, 0.7505], ["Zn", 0.9857, 0.8201, 0.6062], ["Zn", 0.8866, 0.6501, 0.7486], ["Zn", 0.9694, 0.4811, 0.8184], ["Zn", 0.3807, 0.0847, 0.7799], ["O", 0.9985, 0.4828, 0.5897], ["O", 0.3291, 0.1525, 0.5896], ["Al", 0.3334, 0.4894, 0.6012], ["Zn", 0.5396, 0.9735, 0.9058], ["O", 0.924, 0.6434, 0.6377], ["Zn", 0.2844, 0.9677, 0.6121], ["Al", 0.3346, 0.0584, 0.8368], ["Zn", 0.1617, 0.9155, 0.7506], ["Al", 0.9751, 0.325, 0.6139], ["O", 0.4873, 0.7904, 0.9152], ["Zn", 0.6839, 0.2337, 0.8498], ["O", 0.8051, 0.3399, 0.9214], ["O", 0.3458, 0.6464, 0.8124], ["O", 0.211, 0.959, 0.8633], ["Zn", 0.3832, 0.1547, 0.6611], ["Zn", 0.1757, 0.2962, 0.9001], ["Zn", 0.8122, 0.7763, 0.8197], ["O", 0.5409, 0.2946, 0.6356], ["Zn", 0.8329, 0.4893, 0.6085], ["O", 0.5151, 0.0052, 0.9638], ["Zn", 0.5677, 0.639, 0.7427], ["O", 0.017, 0.2894, 0.917], ["Zn", 0.7038, 0.2531, 0.7873], ["O", 0.3992, 0.3216, 0.7308], ["O", 0.0049, 0.8969, 0.8175], ["O", 0.1849, 0.3434, 0.588], ["Zn", 0.683, 0.1758, 0.9472], ["O", 0.8719, 0.1759, 0.5913], ["O", 0.823, 0.4339, 0.6815], ["O", 0.3544, 0.4392, 0.633], ["O", 0.3148, 0.9544, 0.8096], ["O", 0.5447, 0.2583, 0.7793], ["O", 0.3723, 0.4579, 0.7826], ["O", 0.49, 0.513, 0.5872], ["O", 0.9744, 0.643, 0.9254], ["O", 0.0514, 0.4392, 0.7869], ["Zn", 0.514, 0.3468, 0.9501], ["Al", 0.8115, 0.4895, 0.9385], ["Zn", 0.068, 0.7564, 0.8625], ["O", 0.5175, 0.116, 0.6787], ["O", 0.5811, 0.9637, 0.7201], ["O", 0.0146, 0.0014, 0.5887], ["Zn", 0.5247, 0.207, 0.6019], ["O", 0.6457, 0.4799, 0.9237], ["Al", 0.8188, 0.7091, 0.6509], ["O", 0.2183, 0.0603, 0.6394], ["O", 0.8776, 0.2416, 0.7101], ["O", 0.2032, 0.0848, 0.7699], ["Al", 0.9818, 0.2573, 0.7768], ["Zn", 0.8546, 0.0028, 0.6066], ["O", 0.9916, 0.4736, 0.9636], ["Al", 0.8512, 0.2371, 0.9022], ["O", 0.3296, 0.4901, 0.9113], ["O", 0.2137, 0.3793, 0.6932], ["Zn", 0.3694, 0.1194, 0.8869], ["Zn", 0.1138, 0.0882, 0.8026], ["O", 0.5148, 0.804, 0.6642], ["O", 0.1609, 0.6287, 0.6809], ["Zn", 0.1794, 0.3722, 0.6547], ["Al", 0.5002, 0.4271, 0.6442], ["O", 0.5098, 0.7389, 0.7638], ["O", 0.9729, 0.9689, 0.9614], ["O", 0.1041, 0.6493, 0.8356], ["O", 0.6828, 0.3426, 0.9643], ["O", 0.9029, 0.7769, 0.8634], ["Zn", 0.1271, 0.6604, 0.9474], ["O", 0.3358, 0.6465, 0.5898]]}, "definitions": "The barrier for holes is the channel's valence edge less the insulator's, and that for electrons is the insulator's conduction edge less the channel's. By our own rule, the glass's valence edge passes over one filled level for every 20 anions, which in oxides usually puts it 0.2 to 0.7 eV under the highest, and with nitrogen can put it further. Its conduction edge passes over up to as many empty levels that are spread over fewer than ten atoms.", "run_times": ["r²SCAN and HSE06 on the channel's crystal (4 atoms): 11 s on 16 vCPUs (Intel Xeon).", "melt, quench and vibrations of the glass with PET-MAD, 6 runs (147 atoms): 2,968 to 3,508 s each on 4 vCPUs (AMD EPYC, Intel Xeon).", "r²SCAN relaxation of the glass in the DFT code, 6 runs (147 atoms): 330 to 1,006 s each on 16 vCPUs (Intel Xeon).", "levels of the glass in the DFT code, once with HSE06 and twice with dielectric-dependent PBE0, 6 runs (147 atoms): 983 to 1,627 s each on 16 vCPUs (Intel Xeon).", "melt and quench of the insulator on the channel with PET-MAD, 10 runs (324 atoms): 798 to 3,679 s each on 16 vCPUs (AMD EPYC, Intel Xeon).", "r²SCAN relaxation of the stack in the DFT code, 10 runs (414 atoms): 394 to 1,467 s each on 16 vCPUs (Intel Xeon)."]}